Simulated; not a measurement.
{"formula": "Ta5Nb6W", "space_group": "Immm", "property": "relaxed structure and formation energy", "method": {"name": "r²SCAN", "program": "dft", "known_error": "On alloys and other crystals with few anions or none in our tests, it missed measured formation enthalpies by 0.05 eV per atom and volumes by 1.5% on average. Its competing phases and elements may have used any of our builds. Put on one zero, their energies agreed within 0.13 meV per atom in nine of ten, but about one magnetic run in fifty ended in another state."}, "notes": ["A learned potential took the relaxation's first steps, and DFT finished it. No distortion of lower symmetry was looked for, except any that an order of spins or orbitals brings, so the crystal may be unstable against one.", "The values with spin–orbit coupling rest on a further run, with no atom moved. All the others leave it out.", "The hull is built from a list of measured and predicted phases of these elements, in the same method. Most of those were relaxed by a learned potential and then loosely by DFT, which in a few left the potential's cell as it was.", "In our tests the cohesive energies of 22 transition metals missed by 0.4 eV per atom on average, and a compound carries its elements' errors in proportion.", "The states at the Fermi level are averaged over about 0.1 eV.", "A label such as Ta1 counts that element's sites, in the structure's order.", "The formation energy is relative to bcc Ta, bcc Nb and bcc W.", "Our list of phases has no other structure of this formula, so none was compared."], "values": {"formation_energy_eV_per_atom": 0.0, "energy_above_hull_meV_per_atom": 24, "cohesive_energy_eV_per_atom": 7.2, "band_gap_eV": 0.0, "states_at_fermi_level_per_eV_per_atom": 1.2, "unenhanced_sommerfeld_coefficient_mJ_per_K2_per_mol_of_atoms": 2.83, "density_g_per_cm3": 12.78, "volume_Å3_per_atom": 17.82, "magnetic_order": "none", "formation_energy_with_spin_orbit_eV_per_atom": 0.0, "band_gap_with_spin_orbit_eV": 0.0, "states_at_fermi_level_with_spin_orbit_per_eV_per_atom": 1.23, "dimensions_of_bonding": 3, "is_polar": false, "nearest_neighbours_Å": {"Nb–W": 2.81, "Ta–Nb": 2.83}, "neighbours": {"Ta1": "8 Nb (4 at 2.83 and 4 at 2.87 Å), 4 Ta at 3.29 Å and 2 W at 3.29 Å", "Ta2": "8 Nb (4 at 2.84, 2 at 2.86 and 2 at 2.87 Å), 4 Ta (2 at 3.27 and 2 at 3.29 Å) and 2 W at 3.32 Å", "Ta3": "8 Nb (4 at 2.86, 2 at 2.87 and 2 at 2.88 Å) and 6 Ta (2 at 3.27 and 4 at 3.29 Å)", "Nb1": "2 W at 2.83 Å, 6 Ta (2 at 2.86 and 4 at 2.87 Å) and 6 Nb (1 at 3.21, 4 at 3.26 and 1 at 3.37 Å)", "Nb2": "1 W at 2.81 Å, 7 Ta at 2.83 to 2.88 Å and 6 Nb at 3.25 to 3.35 Å", "W": "8 Nb (4 at 2.81 and 4 at 2.83 Å) and 6 Ta (2 at 3.29 and 4 at 3.32 Å)"}, "lowest_mixture_of_other_formulas": [{"formula": "Ta3Nb13", "space_group": "Amm2", "share_of_atoms": 0.471, "formation_energy_eV_per_atom": -0.003, "structure_is_from": "Alexandria"}, {"formula": "Ta3W", "space_group": "Immm", "share_of_atoms": 0.333, "formation_energy_eV_per_atom": -0.064, "structure_is_from": "Alexandria"}, {"formula": "Ta2Nb3", "space_group": "C2/m", "share_of_atoms": 0.196, "formation_energy_eV_per_atom": -0.005, "structure_is_by_analogy": true}], "energy_above_that_mixture_meV_per_atom": 24}, "structure": {"cell": {"a": 4.654, "b": 6.579, "c": 13.973}, "sites": [["Ta", "2a", 0, 0, 0], ["Ta", "4i", 0, 0, 0.3309], ["Ta", "4j", 0.5, 0, 0.166], ["Nb", "4h", 0, 0.2439, 0.5], ["Nb", "8l", 0, 0.253, 0.1638], ["W", "2d", 0.5, 0, 0.5]], "relaxed_in": "r²SCAN", "before_relaxation": {"source": "a calculated one from the Alexandria database", "space_group": "Immm", "cell": {"a": 4.676, "b": 6.611, "c": 13.986}, "sites": [["Ta", "2a", 0, 0, 0], ["Ta", "4i", 0, 0, 0.3314], ["Ta", "4j", 0.5, 0, 0.166], ["Nb", "4h", 0, 0.2447, 0.5], ["Nb", "8l", 0, 0.2527, 0.1643], ["W", "2d", 0.5, 0, 0.5]]}}, "notes_on_the_results": {"notes": ["The relaxed crystal is itself among the listed phases, one from Alexandria.", "No lower state came from starting with parallel or opposed spins."]}, "run_times": {"relaxation_and_ground_state": ["The learned potential PET-MAD, first guess at the structure, which DFT may not use (12 atoms): 10 s on 4 vCPUs (Intel Xeon).", "r²SCAN single point, 18 runs (12 atoms): from 13 s (144 k-points, light settings) to 50 s (144 k-points, spin-polarised, light settings) on 4 vCPUs (Intel Xeon), summing to 8.4 min.", "r²SCAN single point, 2 runs (12 atoms): 21 s (144 k-points, spin-polarised, light settings) and 27 s (432 k-points) on 16 vCPUs (Intel Xeon).", "r²SCAN relaxation, 2 runs (12 atoms, 5 steps): 24 s (432 k-points) and 25 s (200 k-points) on 16 vCPUs (Intel Xeon).", "r²SCAN single point with band energies (12 atoms, 192 k-points, bands at 175 k-points): 22 s on 16 vCPUs (Intel Xeon).", "r²SCAN single point with density of states (12 atoms, 135 k-points, 1,080-point k-mesh for the density of states): 8 s on 16 vCPUs (Intel Xeon).", "r²SCAN+SOC single point with density of states (12 atoms, 135 k-points, 1,080-point k-mesh for the density of states): 27 s on 16 vCPUs (AMD EPYC).", "Together these used 76 vCPU-minutes."]}}